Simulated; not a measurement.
{"property": "adsorption energy beyond DFT", "adsorbate": "SiCl4", "adsorbate_name": "silicon tetrachloride", "adsorbate_formula": "Cl4Si", "surface": "bare bixbyite Y₂O₃(111)", "series": ["Adsorption of the chlorosilanes on bare bixbyite Y₂O₃(111), changing the number of Cl", "Adsorption of the methylchlorosilanes on bare bixbyite Y₂O₃(111), changing the number of Cl", "Adsorption of the compounds SiX4 on bare bixbyite Y₂O₃(111), changing the ligands", "Adsorption of the compounds MCl4 on bare bixbyite Y₂O₃(111), changing the central atom M", "Adsorption of SiCl4 on bare oxides, changing the oxide", "Adsorption of SiCl4 on bixbyite Y₂O₃(111), changing how the surface is ended"], "definition": "The energy of the slab with one adsorbate, less those of the relaxed clean slab and the free adsorbate, so that a negative one means binding. It has no zero-point, thermal or spin–orbit term.", "slab": "The slab was cut from the bulk crystal, with 3 trilayers, of which the lowest is held. Its back is bare and relaxed. Its cell has 72 O and 48 Y, and one adsorbate on one side, which is 0.52 per nm².", "structures": "A value beyond DFT is from single points on r²SCAN+rVV10's lattice and structures, and not at its own minimum. The structure with the adsorbate is the lowest found in which it stays whole, from poses that learned potentials proposed. 3 of its Cl are each bonded to 1 Y of the surface.", "methods": {"RPA": "Exact exchange and the RPA's correlation on PBEsol's orbitals, with PAW, cutoffs of 570 eV for the orbitals and 200 eV for the response, and the DFT code's own corrections for that cutoff and for the mesh. It takes the whole slab, without spin, in a cell 24 Å high, with the Γ point, and the free adsorbate in a box. rSE adds renormalised single excitations.", "the functionals": "Plane-wave PAW DFT, with a dipole correction and Gaussian smearing of 0.01 eV, extrapolated to none. r²SCAN+rVV10 relaxed the slabs at a cutoff of 570 eV with the Γ point. rev-vdW-DF2, RPBE-D3, HSE06-D3 and ωB97M-V are self-consistent single points on those structures, at 510 eV (570 for ωB97M-V). D3 is the dftd3 library's, with zero damping for RPBE and Becke–Johnson damping for HSE06. The free adsorbate is in a box, at Γ. The DFT code's cutoffs are the middle of a smooth edge, and its single points have its search for lower electronic states. The slab's runs have no spin, and that with the adsorbate was tested for a magnetic state."}, "known_errors": {"beyond DFT": "This sort of face and adsorbate is unchecked against measurements. Against 13 measured energies of small molecules on bare TiO₂, RPA+rSE erred by 0.23 eV (29%) on average, nearly all by binding too strongly, which missed our marks; RPA erred by 0.06 eV (8%) on average, which met our marks; r²SCAN+rVV10 erred by 0.14 eV (18%) in the same cases. rSE can overshoot in bonds to a metal with an empty d shell. In 76 adsorptions on covalent faces, mostly weak ones (with a median of 0.4 eV), correcting a cluster to CCSD(T) moved RPA+rSE by 0.03 eV (6%) on average, and the RPA alone lay 0.09 eV (17%) from the result. In tests of convergence alone, a finer mesh or a higher response cutoff moved the RPA by 0.01 eV (1%) on average.", "the functionals": "Against 25 measured energies of small molecules on bare MgO, TiO₂ and ZnO, r²SCAN+rVV10 passed our check. It missed them by 0.12 eV on average (20% of their mean), always binding too strongly, and changes between like cases by 0.08 eV (23%). The other methods' errors in the energies were 9% in rev-vdW-DF2, 17% in RPBE-D3, 24% in HSE06-D3 and 19% in ωB97M-V. None of those adsorbates had Cl or Si, so this case counts as unchecked. In 76 adsorptions of molecules on silicon and, less often, its oxide and nitride, mostly weak ones, the mean differences from our values corrected to CCSD(T) were 8% (0.05 eV) for r²SCAN+rVV10, 10% for rev-vdW-DF2, 12% for ωB97M-V, 15% for RPBE-D3 and 17% for HSE06-D3. In 70 random cases, two searches that were at least as thorough as this one differed by over 0.05 eV in five (by up to 1.2 eV, or about 50%), and in a sixth only one of them found a minimum with the molecule whole. So a lower structure is missed in a few per cent or more. In 25 cases, 1.3 to 2 times the area moved the energy by 0.02 eV on average (1%), and 0.19 at most. In 27 cases on nine crystalline faces, a slab half as thick again moved it by 0.01 eV on average (1%) and 0.08 at most, but on rutile TiO₂(110) the thickness moved it by up to 0.3 eV (12%)."}, "notes": ["In r²SCAN+rVV10 the search also met a lower product of a reaction, so the whole adsorbate is at best metastable."], "adsorption_energy_eV": {"RPA+rSE": -0.81, "RPA": -0.59, "r²SCAN+rVV10": -0.77, "rev-vdW-DF2": -0.64, "RPBE-D3": -0.56, "HSE06-D3": -0.96, "ωB97M-V": -0.81}, "agreement": "All the methods agree on the sign.", "parts_of_RPA+rSE_eV": {"without_correlation": 0.38, "RPA_correlation": -0.97, "single_excitations": -0.22}, "structure": {"about": "In Å, from the slab's nearest atom, with z along the outward normal.", "cell_ang": [[14.966, 0.0, 0.0], [-7.483, 12.961, 0.0], [0.0, 0.0, 29.0]], "adsorbate": ["Si 1.83 0.83 3.77", "Cl 1.68 0.91 5.78", "Cl 1.55 2.71 3.04", "Cl 3.65 0.09 3.27", "Cl 0.38 -0.38 3.03"], "nearest_atoms_of_the_slab": ["Y 0.00 0.00 0.00", "Y 4.18 0.23 0.21", "O -1.72 -1.12 0.79", "Y 2.50 3.22 0.00", "O 4.34 2.31 0.77", "O 6.08 -0.77 0.82", "O 1.99 1.01 -0.13", "O 0.64 4.45 -0.12", "O 0.67 -2.05 -0.55", "O 3.72 -1.92 -0.40"]}, "run_times": ["the RPA on PBEsol's orbitals, in the DFT code, 2 runs (120 to 125 atoms): 137 to 145 s each on one H200.", "the RPA on PBEsol's orbitals, for the free adsorbate, in the DFT code (5 atoms): 21 s on one H100."]}